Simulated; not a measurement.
{"material": "amorphous Ca₀.₉Ta₀.₁O₁.₁₅ on GaN", "family": "amorphous insulators on GaN and silicon carbide", "design": {"channel": "GaN", "host": "Ca", "guest": "Ta", "share": 0.1, "nitrogen": 0}, "what": "one periodic stack of amorphous Ca₀.₉Ta₀.₁O₁.₁₅ and GaN(0001), with two interfaces", "formula": "Ca50Ga120Ta6H18N120O74", "method": "Quenched from the melt with the learned potential PET-MAD, and partly relaxed in r²SCAN with the channel's inner planes held. The barriers use this stack's line-up, HSE06 edges for the channel, and dielectric-dependent PBE0 edges for the vibrating glass. The channel is two mirrored halves, whose backs are capped with hydrogen and face each other across a gap.", "check_against_measurements": {"summary": "Barriers for holes were compared with 18 photoemission values from three groups, mostly of simple oxides on GaN. A change of insulator within one group's values was 0.63 eV off, against 1.03 eV for predicting no change, but among the metal oxides alone it was hardly better than predicting no change. Barriers for electrons failed the same check (1.6 eV off, no better than no change), and oxynitrides, the interface's own dipole and the other properties are unchecked.", "properties": {"barrier for holes": {"bar": "missed, with an error in a change of 0.63 eV, where 0.5 was allowed and predicting no change gives 1.03", "least_change_taken_as_resolved": "0.65 eV"}}, "failed": {"barrier for electrons": "an error in a change of 1.63 eV, against a bar of 0.50 and 1.60 for predicting no change"}}, "known_limit": "Against 12 measured cases on GaN and SiC, ten of this method's conduction edges were within about 0.8 eV, as often high as low. MgO's was about 3 eV too low, and that of an oxide of Al and Ti 1.5 eV too high. So a change in the barrier for electrons between insulators was no better than predicting none.", "caveats": ["By our own rule, a cell is partly crystallised if its cations' strongest Bragg peak is over half a perfect crystal's. Glassy ones have 0.15 to 0.4 of it, and some lie between.", "The hybrid's gaps of these glasses can miss those of real films by about 2 eV either way. Silica's is 9.9 eV against a measured 8.9 (Afanas'ev and Stesmans, 2000), and MgO's barriers on GaN are 2.3 eV for holes and 0.1 for electrons, against a measured 1.2 and 2.8 (Supardan and colleagues, 2019)."], "quench_ps": 13.8, "partly_crystallised": false, "strongest_bragg_peak_of_the_cations": 0.184, "barriers_ev": {"electrons": 1.069, "holes": 0.98}, "r2scan_gap_at_one_k_point_ev": 1.986, "largest_force_left_ev_angstrom": 0.178, "structure_from_learned_potential": {"lattice_angstrom": [[9.567, 5.524, 0.0], [-9.567, 5.524, 0.0], [0.0, 0.0, 51.139]], "sites_fractional": [["Ga", 0.9981, 0.5088, 0.5486], ["Ga", 0.1788, 0.8326, 0.5515], ["Ga", 0.0029, 0.0004, 0.5509], ["Ga", 0.1546, 0.3294, 0.55], ["Ga", 0.3346, 0.6609, 0.5491], ["Ga", 0.328, 0.1637, 0.5509], ["Ga", 0.4869, 0.4858, 0.5503], ["Ga", 0.6637, 0.8441, 0.5512], ["Ga", 0.4967, 0.9994, 0.5402], ["Ga", 0.6657, 0.3295, 0.5488], ["Ga", 0.8211, 0.6604, 0.5513], ["Ga", 0.8354, 0.1708, 0.5391], ["N", 0.1719, 0.668, 0.5359], ["N", 0.3315, 0.0016, 0.5353], ["N", 0.1635, 0.1663, 0.5367], ["N", 0.325, 0.491, 0.5361], ["N", 0.4977, 0.8326, 0.5353], ["N", 0.4974, 0.3261, 0.5363], ["N", 0.657, 0.6689, 0.5386], ["N", 0.8353, 0.0012, 0.5363], ["N", 0.6651, 0.1643, 0.5337], ["N", 0.8266, 0.4999, 0.5359], ["N", 0.0007, 0.829, 0.5392], ["N", 0.9968, 0.3413, 0.5344], ["Ga", 0.168, 0.6677, 0.4982], ["Ga", 0.3297, 0.0002, 0.4971], ["Ga", 0.1664, 0.1669, 0.4987], ["Ga", 0.3326, 0.4985, 0.4984], ["Ga", 0.4997, 0.8305, 0.497], ["Ga", 0.499, 0.3323, 0.4985], ["Ga", 0.6651, 0.666, 0.4995], ["Ga", 0.8339, 0.9967, 0.4973], ["Ga", 0.666, 0.1684, 0.4954], ["Ga", 0.8327, 0.5008, 0.4982], ["Ga", 0.0, 0.8318, 0.4998], ["Ga", 0.0035, 0.3377, 0.4966], ["N", 0.0, 0.5, 0.4854], ["N", 0.1667, 0.8333, 0.4854], ["N", 0.0, 0.0, 0.4854], ["N", 0.1667, 0.3333, 0.4854], ["N", 0.3333, 0.6667, 0.4854], ["N", 0.3333, 0.1667, 0.4854], ["N", 0.5, 0.5, 0.4854], ["N", 0.6667, 0.8333, 0.4854], ["N", 0.5, 0.0, 0.4854], ["N", 0.6667, 0.3333, 0.4854], ["N", 0.8333, 0.6667, 0.4854], ["N", 0.8333, 0.1667, 0.4854], ["Ga", 0.0, 0.5, 0.4471], ["Ga", 0.1667, 0.8333, 0.4471], ["Ga", 0.0, 0.0, 0.4471], ["Ga", 0.1667, 0.3333, 0.4471], ["Ga", 0.3333, 0.6667, 0.4471], ["Ga", 0.3333, 0.1667, 0.4471], ["Ga", 0.5, 0.5, 0.4471], ["Ga", 0.6667, 0.8333, 0.4471], ["Ga", 0.5, 0.0, 0.4471], ["Ga", 0.6667, 0.3333, 0.4471], ["Ga", 0.8333, 0.6667, 0.4471], ["Ga", 0.8333, 0.1667, 0.4471], ["N", 0.1667, 0.6667, 0.4346], ["N", 0.3333, 1.0, 0.4346], ["N", 0.1667, 0.1667, 0.4346], ["N", 0.3333, 0.5, 0.4346], ["N", 0.5, 0.8333, 0.4346], ["N", 0.5, 0.3333, 0.4346], ["N", 0.6667, 0.6667, 0.4346], ["N", 0.8333, 1.0, 0.4346], ["N", 0.6667, 0.1667, 0.4346], ["N", 0.8333, 0.5, 0.4346], ["N", 0.0, 0.8333, 0.4346], ["N", 1.0, 0.3333, 0.4346], ["Ga", 0.1667, 0.6667, 0.3963], ["Ga", 0.3333, 1.0, 0.3963], ["Ga", 0.1667, 0.1667, 0.3963], ["Ga", 0.3333, 0.5, 0.3963], ["Ga", 0.5, 0.8333, 0.3963], ["Ga", 0.5, 0.3333, 0.3963], ["Ga", 0.6667, 0.6667, 0.3963], ["Ga", 0.8333, 1.0, 0.3963], ["Ga", 0.6667, 0.1667, 0.3963], ["Ga", 0.8333, 0.5, 0.3963], ["Ga", 0.0, 0.8333, 0.3963], ["Ga", 1.0, 0.3333, 0.3963], ["N", 0.0, 0.5, 0.3838], ["N", 0.1667, 0.8333, 0.3838], ["N", 0.0, 0.0, 0.3838], ["N", 0.1667, 0.3333, 0.3838], ["N", 0.3333, 0.6667, 0.3838], ["N", 0.3333, 0.1667, 0.3838], ["N", 0.5, 0.5, 0.3838], ["N", 0.6667, 0.8333, 0.3838], ["N", 0.5, 0.0, 0.3838], ["N", 0.6667, 0.3333, 0.3838], ["N", 0.8333, 0.6667, 0.3838], ["N", 0.8333, 0.1667, 0.3838], ["Ga", 0.0, 0.5, 0.3455], ["Ga", 0.1667, 0.8333, 0.3455], ["Ga", 0.0, 0.0, 0.3455], ["Ga", 0.1667, 0.3333, 0.3455], ["Ga", 0.3333, 0.6667, 0.3455], ["Ga", 0.3333, 0.1667, 0.3455], ["Ga", 0.5, 0.5, 0.3455], ["Ga", 0.6667, 0.8333, 0.3455], ["Ga", 0.5, 0.0, 0.3455], ["Ga", 0.6667, 0.3333, 0.3455], ["Ga", 0.8333, 0.6667, 0.3455], ["Ga", 0.8333, 0.1667, 0.3455], ["N", 0.1667, 0.6667, 0.333], ["N", 0.3333, 1.0, 0.333], ["N", 0.1667, 0.1667, 0.333], ["N", 0.3333, 0.5, 0.333], ["N", 0.5, 0.8333, 0.333], ["N", 0.5, 0.3333, 0.333], ["N", 0.6667, 0.6667, 0.333], ["N", 0.8333, 1.0, 0.333], ["N", 0.6667, 0.1667, 0.333], ["N", 0.8333, 0.5, 0.333], ["N", 0.0, 0.8333, 0.333], ["N", 1.0, 0.3333, 0.333], ["H", 0.3333, 1.0, 0.313], ["H", 0.1667, 0.1667, 0.313], ["H", 0.3333, 0.5, 0.313], ["H", 0.5, 0.8333, 0.313], ["H", 0.6667, 0.6667, 0.313], ["H", 0.6667, 0.1667, 0.313], ["H", 0.8333, 0.5, 0.313], ["H", 0.0, 0.8333, 0.313], ["H", 1.0, 0.3333, 0.313], ["Ga", 0.9999, 0.4975, 0.9981], ["Ga", 0.1728, 0.8365, 0.9996], ["Ga", 0.9908, 0.9827, 0.0013], ["Ga", 0.1728, 0.3305, 0.997], ["Ga", 0.3386, 0.6696, 0.9968], ["Ga", 0.3393, 0.1661, 0.9963], ["Ga", 0.5212, 0.5055, 0.9995], ["Ga", 0.6688, 0.8408, 0.9996], ["Ga", 0.5136, 0.0103, 0.9993], ["Ga", 0.6726, 0.341, 0.0087], ["Ga", 0.845, 0.6918, 0.0008], ["Ga", 0.8446, 0.168, 0.0007], ["N", 0.1697, 0.6648, 0.0106], ["N", 0.3423, 0.0039, 0.0113], ["N", 0.1665, 0.1585, 0.01], ["N", 0.3444, 0.5024, 0.0096], ["N", 0.4994, 0.8368, 0.012], ["N", 0.4994, 0.3308, 0.0137], ["N", 0.6731, 0.6769, 0.0133], ["N", 0.8354, 1.0, 0.014], ["N", 0.68, 0.1754, 0.0136], ["N", 0.8396, 0.5134, 0.0118], ["N", 0.0148, 0.835, 0.016], ["N", 0.0092, 0.3371, 0.012], ["Ga", 0.1679, 0.667, 0.0495], ["Ga", 0.3342, 0.0009, 0.0498], ["Ga", 0.1667, 0.1655, 0.0493], ["Ga", 0.3345, 0.5008, 0.0491], ["Ga", 0.4992, 0.8329, 0.0501], ["Ga", 0.4966, 0.3324, 0.0517], ["Ga", 0.6672, 0.6682, 0.051], ["Ga", 0.8333, 0.9993, 0.0514], ["Ga", 0.6678, 0.1649, 0.0519], ["Ga", 0.8377, 0.505, 0.0513], ["Ga", 0.0022, 0.8339, 0.0524], ["Ga", 0.0019, 0.334, 0.0501], ["N", 0.0, 0.5, 0.0633], ["N", 0.1667, 0.8333, 0.0633], ["N", 0.0, 0.0, 0.0633], ["N", 0.1667, 0.3333, 0.0633], ["N", 0.3333, 0.6667, 0.0633], ["N", 0.3333, 0.1667, 0.0633], ["N", 0.5, 0.5, 0.0633], ["N", 0.6667, 0.8333, 0.0633], ["N", 0.5, 0.0, 0.0633], ["N", 0.6667, 0.3333, 0.0633], ["N", 0.8333, 0.6667, 0.0633], ["N", 0.8333, 0.1667, 0.0633], ["Ga", 0.0, 0.5, 0.1016], ["Ga", 0.1667, 0.8333, 0.1016], ["Ga", 0.0, 0.0, 0.1016], ["Ga", 0.1667, 0.3333, 0.1016], ["Ga", 0.3333, 0.6667, 0.1016], ["Ga", 0.3333, 0.1667, 0.1016], ["Ga", 0.5, 0.5, 0.1016], ["Ga", 0.6667, 0.8333, 0.1016], ["Ga", 0.5, 0.0, 0.1016], ["Ga", 0.6667, 0.3333, 0.1016], ["Ga", 0.8333, 0.6667, 0.1016], ["Ga", 0.8333, 0.1667, 0.1016], ["N", 0.1667, 0.6667, 0.1141], ["N", 0.3333, 1.0, 0.1141], ["N", 0.1667, 0.1667, 0.1141], ["N", 0.3333, 0.5, 0.1141], ["N", 0.5, 0.8333, 0.1141], ["N", 0.5, 0.3333, 0.1141], ["N", 0.6667, 0.6667, 0.1141], ["N", 0.8333, 1.0, 0.1141], ["N", 0.6667, 0.1667, 0.1141], ["N", 0.8333, 0.5, 0.1141], ["N", 0.0, 0.8333, 0.1141], ["N", 1.0, 0.3333, 0.1141], ["Ga", 0.1667, 0.6667, 0.1524], ["Ga", 0.3333, 1.0, 0.1524], ["Ga", 0.1667, 0.1667, 0.1524], ["Ga", 0.3333, 0.5, 0.1524], ["Ga", 0.5, 0.8333, 0.1524], ["Ga", 0.5, 0.3333, 0.1524], ["Ga", 0.6667, 0.6667, 0.1524], ["Ga", 0.8333, 1.0, 0.1524], ["Ga", 0.6667, 0.1667, 0.1524], ["Ga", 0.8333, 0.5, 0.1524], ["Ga", 0.0, 0.8333, 0.1524], ["Ga", 1.0, 0.3333, 0.1524], ["N", 0.0, 0.5, 0.1649], ["N", 0.1667, 0.8333, 0.1649], ["N", 0.0, 0.0, 0.1649], ["N", 0.1667, 0.3333, 0.1649], ["N", 0.3333, 0.6667, 0.1649], ["N", 0.3333, 0.1667, 0.1649], ["N", 0.5, 0.5, 0.1649], ["N", 0.6667, 0.8333, 0.1649], ["N", 0.5, 0.0, 0.1649], ["N", 0.6667, 0.3333, 0.1649], ["N", 0.8333, 0.6667, 0.1649], ["N", 0.8333, 0.1667, 0.1649], ["Ga", 0.0, 0.5, 0.2031], ["Ga", 0.1667, 0.8333, 0.2031], ["Ga", 0.0, 0.0, 0.2031], ["Ga", 0.1667, 0.3333, 0.2031], ["Ga", 0.3333, 0.6667, 0.2031], ["Ga", 0.3333, 0.1667, 0.2031], ["Ga", 0.5, 0.5, 0.2031], ["Ga", 0.6667, 0.8333, 0.2031], ["Ga", 0.5, 0.0, 0.2031], ["Ga", 0.6667, 0.3333, 0.2031], ["Ga", 0.8333, 0.6667, 0.2031], ["Ga", 0.8333, 0.1667, 0.2031], ["N", 0.1667, 0.6667, 0.2157], ["N", 0.3333, 1.0, 0.2157], ["N", 0.1667, 0.1667, 0.2157], ["N", 0.3333, 0.5, 0.2157], ["N", 0.5, 0.8333, 0.2157], ["N", 0.5, 0.3333, 0.2157], ["N", 0.6667, 0.6667, 0.2157], ["N", 0.8333, 1.0, 0.2157], ["N", 0.6667, 0.1667, 0.2157], ["N", 0.8333, 0.5, 0.2157], ["N", 0.0, 0.8333, 0.2157], ["N", 1.0, 0.3333, 0.2157], ["H", 0.3333, 1.0, 0.2356], ["H", 0.1667, 0.1667, 0.2356], ["H", 0.3333, 0.5, 0.2356], ["H", 0.5, 0.8333, 0.2356], ["H", 0.6667, 0.6667, 0.2356], ["H", 0.6667, 0.1667, 0.2356], ["H", 0.8333, 0.5, 0.2356], ["H", 0.0, 0.8333, 0.2356], ["H", 1.0, 0.3333, 0.2356], ["O", 0.2864, 0.7909, 0.8497], ["O", 0.3201, 0.1531, 0.736], ["Ca", 0.5888, 0.6583, 0.6006], ["O", 0.4128, 0.3127, 0.8517], ["Ca", 0.7794, 0.7042, 0.8316], ["Ca", 0.2114, 0.9028, 0.7293], ["Ca", 0.5443, 0.183, 0.7273], ["O", 0.5974, 0.5021, 0.9672], ["O", 0.4951, 0.0448, 0.645], ["O", 0.5599, 0.6325, 0.6429], ["Ca", 0.2642, 0.9681, 0.6358], ["Ca", 0.2063, 0.585, 0.8746], ["O", 0.3083, 0.1369, 0.586], ["Ca", 0.1063, 0.1588, 0.7443], ["Ca", 0.569, 0.7531, 0.7118], ["O", 0.2164, 0.2905, 0.7796], ["Ca", 0.9984, 0.7408, 0.7812], ["Ca", 0.0031, 0.3206, 0.9406], ["O", 0.6613, 0.127, 0.6936], ["Ca", 0.0446, 0.9376, 0.9371], ["O", 0.5122, 0.275, 0.6892], ["Ca", 0.8612, 0.0944, 0.5993], ["Ca", 0.4437, 0.4007, 0.6568], ["O", 0.6957, 0.8516, 0.8326], ["Ca", 0.2475, 0.9022, 0.8197], ["Ca", 0.0848, 0.6776, 0.6651], ["O", 0.2202, 0.4064, 0.6381], ["O", 0.6502, 0.4282, 0.637], ["O", 0.8306, 0.5402, 0.6873], ["Ca", 0.2826, 0.1447, 0.6911], ["Ca", 0.9236, 0.4982, 0.7254], ["O", 0.1789, 0.3218, 0.9616], ["Ta", 0.4748, 0.9796, 0.6813], ["O", 0.6946, 0.6769, 0.7349], ["O", 0.9755, 0.524, 0.7886], ["Ta", 0.7015, 0.0224, 0.9408], ["O", 0.9196, 0.9439, 0.7552], ["Ca", 0.116, 0.4463, 0.7714], ["Ca", 0.7232, 0.7175, 0.9435], ["O", 0.8023, 0.9588, 0.9193], ["Ta", 0.0511, 0.324, 0.6568], ["O", 0.0061, 0.5439, 0.583], ["Ca", 0.4671, 0.5243, 0.8804], ["O", 0.6592, 0.8946, 0.5857], ["Ca", 0.3218, 0.3793, 0.818], ["O", 0.9964, 0.8106, 0.6435], ["O", 0.5163, 0.9071, 0.9225], ["O", 0.495, 0.8274, 0.6782], ["O", 0.2663, 0.1648, 0.6469], ["O", 0.9893, 0.0004, 0.5867], ["O", 0.7273, 0.3952, 0.8316], ["O", 0.8556, 0.137, 0.9657], ["O", 0.5183, 0.1463, 0.8634], ["O", 0.7038, 0.3899, 0.7428], ["O", 0.2545, 0.7216, 0.6349], ["Ca", 0.8227, 0.4606, 0.6071], ["Ca", 0.504, 0.2858, 0.6047], ["Ca", 0.7414, 0.4369, 0.7854], ["O", 0.0142, 0.771, 0.8286], ["Ca", 0.7069, 0.3131, 0.6657], ["O", 0.3799, 0.1854, 0.9608], ["Ca", 0.5464, 0.5506, 0.7714], ["O", 0.7457, 0.1969, 0.925], ["Ca", 0.4036, 0.8109, 0.7588], ["O", 0.1219, 0.4985, 0.6788], ["O", 0.4742, 0.6892, 0.788], ["O", 0.5071, 0.3655, 0.8], ["O", 0.4694, 0.737, 0.8822], ["O", 0.2303, 0.6115, 0.7411], ["Ca", 0.0085, 0.814, 0.5993], ["O", 0.6417, 0.9203, 0.7465], ["O", 0.0621, 0.9718, 0.7096], ["Ca", 0.0703, 0.6585, 0.9393], ["O", 0.5614, 0.0637, 0.9649], ["O", 0.2514, 0.5016, 0.9124], ["O", 0.9842, 0.5563, 0.8762], ["O", 0.4274, 0.9515, 0.7198], ["Ca", 0.1778, 0.205, 0.6089], ["Ca", 0.9674, 0.5463, 0.833], ["Ca", 0.2077, 0.4473, 0.7129], ["O", 0.9248, 0.7213, 0.9186], ["Ca", 0.3942, 0.3973, 0.9435], ["O", 0.8956, 0.8412, 0.9736], ["O", 0.5172, 0.6253, 0.9243], ["O", 0.1585, 0.8501, 0.9638], ["Ca", 0.7741, 0.5204, 0.893], ["O", 0.2513, 0.748, 0.9094], ["Ta", 0.8852, 0.8268, 0.7264], ["Ca", 0.3551, 0.9707, 0.9422], ["O", 0.8008, 0.8682, 0.6962], ["O", 0.6481, 0.8557, 0.9645], ["Ta", 0.3886, 0.6903, 0.9239], ["Ca", 0.4318, 0.9217, 0.8816], ["Ta", 0.5352, 0.2619, 0.8343], ["O", 0.9205, 0.3705, 0.6409], ["Ca", 0.6231, 0.4793, 0.7107], ["O", 0.7592, 0.6581, 0.7888], ["Ca", 0.8064, 0.0911, 0.7205], ["Ca", 0.7058, 0.8469, 0.879], ["Ca", 0.3867, 0.1951, 0.8896], ["O", 0.2727, 0.9265, 0.6796], ["O", 0.3716, 0.6621, 0.5839], ["O", 0.3302, 0.6815, 0.9596], ["Ca", 0.34, 0.1605, 0.7784], ["O", 0.2249, 0.8506, 0.5863], ["O", 0.6744, 0.2852, 0.5827], ["O", 0.3107, 0.5164, 0.8456], ["O", 0.0627, 0.2249, 0.6871], ["Ca", 0.3646, 0.6272, 0.6583], ["O", 0.4515, 0.1092, 0.8112], ["O", 0.6964, 0.6424, 0.8721], ["Ca", 0.9895, 0.999, 0.6671], ["O", 0.9774, 0.7237, 0.7351], ["O", 0.4661, 0.4449, 0.585], ["O", 0.5444, 0.37, 0.9122], ["Ca", 0.0893, 0.7898, 0.8821], ["O", 0.7973, 0.648, 0.5874], ["O", 0.2278, 0.9944, 0.9062], ["O", 0.4303, 0.5147, 0.6968], ["O", 0.9702, 0.1441, 0.6375], ["O", 0.9983, 0.2935, 0.7383], ["O", 0.0873, 0.3061, 0.5835], ["Ca", 0.1679, 0.5286, 0.6045], ["Ca", 0.4554, 0.7342, 0.8316], ["Ca", 0.4199, 0.855, 0.6048], ["O", 0.9616, 0.4689, 0.963], ["Ca", 0.7157, 0.861, 0.7836], ["O", 0.2355, 0.9018, 0.7753], ["Ca", 0.7654, 0.65, 0.6551], ["Ca", 0.6208, 0.2924, 0.947]]}, "structure_after_r2scan": {"lattice_angstrom": [[9.567, 5.524, 0.0], [-9.567, 5.524, 0.0], [0.0, 0.0, 51.139]], "sites_fractional": [["Ga", 0.9962, 0.5077, 0.5489], ["Ga", 0.1768, 0.8324, 0.5513], ["Ga", 0.0018, 0.0002, 0.551], ["Ga", 0.1534, 0.3289, 0.55], ["Ga", 0.3337, 0.661, 0.5493], ["Ga", 0.3269, 0.1633, 0.5507], ["Ga", 0.4862, 0.4851, 0.5505], ["Ga", 0.6631, 0.8438, 0.551], ["Ga", 0.4965, 0.9994, 0.5409], ["Ga", 0.6633, 0.3285, 0.5493], ["Ga", 0.8196, 0.6594, 0.5514], ["Ga", 0.8352, 0.1711, 0.5397], ["N", 0.1702, 0.6672, 0.5361], ["N", 0.3309, 0.0011, 0.5354], ["N", 0.1621, 0.1661, 0.5367], ["N", 0.3246, 0.4913, 0.5364], ["N", 0.4967, 0.8323, 0.5354], ["N", 0.4964, 0.3262, 0.5363], ["N", 0.656, 0.6682, 0.5386], ["N", 0.8345, 0.0013, 0.5363], ["N", 0.6648, 0.1647, 0.5342], ["N", 0.825, 0.4989, 0.5362], ["N", 0.9992, 0.8286, 0.5392], ["N", 0.9964, 0.3412, 0.5345], ["Ga", 0.1677, 0.6675, 0.4985], ["Ga", 0.3299, 0.0002, 0.4973], ["Ga", 0.1662, 0.1669, 0.4988], ["Ga", 0.3324, 0.4984, 0.4986], ["Ga", 0.4994, 0.8306, 0.4972], ["Ga", 0.499, 0.3325, 0.4986], ["Ga", 0.6649, 0.6659, 0.4996], ["Ga", 0.8339, 0.9971, 0.4975], ["Ga", 0.666, 0.1684, 0.4958], ["Ga", 0.8324, 0.5006, 0.4984], ["Ga", 0.9998, 0.8317, 0.4998], ["Ga", 0.0033, 0.3378, 0.4968], ["N", 0.0, 0.5, 0.4854], ["N", 0.1667, 0.8333, 0.4854], ["N", 0.0, 0.0, 0.4854], ["N", 0.1667, 0.3333, 0.4854], ["N", 0.3333, 0.6667, 0.4854], ["N", 0.3333, 0.1667, 0.4854], ["N", 0.5, 0.5, 0.4854], ["N", 0.6667, 0.8333, 0.4854], ["N", 0.5, 0.0, 0.4854], ["N", 0.6667, 0.3333, 0.4854], ["N", 0.8333, 0.6667, 0.4854], ["N", 0.8333, 0.1667, 0.4854], ["Ga", 0.0, 0.5, 0.4471], ["Ga", 0.1667, 0.8333, 0.4471], ["Ga", 0.0, 0.0, 0.4471], ["Ga", 0.1667, 0.3333, 0.4471], ["Ga", 0.3333, 0.6667, 0.4471], ["Ga", 0.3333, 0.1667, 0.4471], ["Ga", 0.5, 0.5, 0.4471], ["Ga", 0.6667, 0.8333, 0.4471], ["Ga", 0.5, 0.0, 0.4471], ["Ga", 0.6667, 0.3333, 0.4471], ["Ga", 0.8333, 0.6667, 0.4471], ["Ga", 0.8333, 0.1667, 0.4471], ["N", 0.1667, 0.6667, 0.4346], ["N", 0.3333, 1.0, 0.4346], ["N", 0.1667, 0.1667, 0.4346], ["N", 0.3333, 0.5, 0.4346], ["N", 0.5, 0.8333, 0.4346], ["N", 0.5, 0.3333, 0.4346], ["N", 0.6667, 0.6667, 0.4346], ["N", 0.8333, 1.0, 0.4346], ["N", 0.6667, 0.1667, 0.4346], ["N", 0.8333, 0.5, 0.4346], ["N", 0.0, 0.8333, 0.4346], ["N", 1.0, 0.3333, 0.4346], ["Ga", 0.1667, 0.6667, 0.3963], ["Ga", 0.3333, 1.0, 0.3963], ["Ga", 0.1667, 0.1667, 0.3963], ["Ga", 0.3333, 0.5, 0.3963], ["Ga", 0.5, 0.8333, 0.3963], ["Ga", 0.5, 0.3333, 0.3963], ["Ga", 0.6667, 0.6667, 0.3963], ["Ga", 0.8333, 1.0, 0.3963], ["Ga", 0.6667, 0.1667, 0.3963], ["Ga", 0.8333, 0.5, 0.3963], ["Ga", 0.0, 0.8333, 0.3963], ["Ga", 1.0, 0.3333, 0.3963], ["N", 0.0, 0.5, 0.3838], ["N", 0.1667, 0.8333, 0.3838], ["N", 0.0, 0.0, 0.3838], ["N", 0.1667, 0.3333, 0.3838], ["N", 0.3333, 0.6667, 0.3838], ["N", 0.3333, 0.1667, 0.3838], ["N", 0.5, 0.5, 0.3838], ["N", 0.6667, 0.8333, 0.3838], ["N", 0.5, 0.0, 0.3838], ["N", 0.6667, 0.3333, 0.3838], ["N", 0.8333, 0.6667, 0.3838], ["N", 0.8333, 0.1667, 0.3838], ["Ga", 0.0, 0.5, 0.3455], ["Ga", 0.1667, 0.8333, 0.3455], ["Ga", 0.0, 0.0, 0.3455], ["Ga", 0.1667, 0.3333, 0.3455], ["Ga", 0.3333, 0.6667, 0.3455], ["Ga", 0.3333, 0.1667, 0.3455], ["Ga", 0.5, 0.5, 0.3455], ["Ga", 0.6667, 0.8333, 0.3455], ["Ga", 0.5, 0.0, 0.3455], ["Ga", 0.6667, 0.3333, 0.3455], ["Ga", 0.8333, 0.6667, 0.3455], ["Ga", 0.8333, 0.1667, 0.3455], ["N", 0.1667, 0.6667, 0.333], ["N", 0.3333, 1.0, 0.333], ["N", 0.1667, 0.1667, 0.333], ["N", 0.3333, 0.5, 0.333], ["N", 0.5, 0.8333, 0.333], ["N", 0.5, 0.3333, 0.333], ["N", 0.6667, 0.6667, 0.333], ["N", 0.8333, 1.0, 0.333], ["N", 0.6667, 0.1667, 0.333], ["N", 0.8333, 0.5, 0.333], ["N", 0.0, 0.8333, 0.333], ["N", 1.0, 0.3333, 0.333], ["H", 0.3333, 1.0, 0.313], ["H", 0.1667, 0.1667, 0.313], ["H", 0.3333, 0.5, 0.313], ["H", 0.5, 0.8333, 0.313], ["H", 0.6667, 0.6667, 0.313], ["H", 0.6667, 0.1667, 0.313], ["H", 0.8333, 0.5, 0.313], ["H", 0.0, 0.8333, 0.313], ["H", 1.0, 0.3333, 0.313], ["Ga", 0.9983, 0.4963, 0.9982], ["Ga", 0.1684, 0.8334, 0.9996], ["Ga", 0.9882, 0.9811, 0.0012], ["Ga", 0.1692, 0.3281, 0.9974], ["Ga", 0.3363, 0.6677, 0.997], ["Ga", 0.3352, 0.1634, 0.9966], ["Ga", 0.5175, 0.5031, 0.9995], ["Ga", 0.6664, 0.8397, 0.9997], ["Ga", 0.5091, 0.007, 0.9995], ["Ga", 0.671, 0.3395, 0.0084], ["Ga", 0.8425, 0.6901, 0.0009], ["Ga", 0.8415, 0.1661, 0.0005], ["N", 0.1678, 0.6634, 0.0108], ["N", 0.3387, 0.0011, 0.0114], ["N", 0.1639, 0.1569, 0.0103], ["N", 0.3416, 0.5006, 0.0098], ["N", 0.4971, 0.8349, 0.0122], ["N", 0.4978, 0.3289, 0.0135], ["N", 0.6705, 0.675, 0.0131], ["N", 0.8334, 0.9989, 0.0139], ["N", 0.6768, 0.173, 0.0133], ["N", 0.8375, 0.512, 0.0117], ["N", 0.0117, 0.8338, 0.016], ["N", 0.006, 0.335, 0.0121], ["Ga", 0.1675, 0.6668, 0.0495], ["Ga", 0.3336, 0.0003, 0.0497], ["Ga", 0.1662, 0.1651, 0.0494], ["Ga", 0.3341, 0.5006, 0.0491], ["Ga", 0.4988, 0.8327, 0.0502], ["Ga", 0.4965, 0.3322, 0.0515], ["Ga", 0.6669, 0.6681, 0.0508], ["Ga", 0.8332, 0.9993, 0.0513], ["Ga", 0.6677, 0.1648, 0.0516], ["Ga", 0.8373, 0.5049, 0.0511], ["Ga", 0.0021, 0.8339, 0.0524], ["Ga", 0.0015, 0.3337, 0.0501], ["N", 0.0, 0.5, 0.0633], ["N", 0.1667, 0.8333, 0.0633], ["N", 0.0, 0.0, 0.0633], ["N", 0.1667, 0.3333, 0.0633], ["N", 0.3333, 0.6667, 0.0633], ["N", 0.3333, 0.1667, 0.0633], ["N", 0.5, 0.5, 0.0633], ["N", 0.6667, 0.8333, 0.0633], ["N", 0.5, 0.0, 0.0633], ["N", 0.6667, 0.3333, 0.0633], ["N", 0.8333, 0.6667, 0.0633], ["N", 0.8333, 0.1667, 0.0633], ["Ga", 0.0, 0.5, 0.1016], ["Ga", 0.1667, 0.8333, 0.1016], ["Ga", 0.0, 0.0, 0.1016], ["Ga", 0.1667, 0.3333, 0.1016], ["Ga", 0.3333, 0.6667, 0.1016], ["Ga", 0.3333, 0.1667, 0.1016], ["Ga", 0.5, 0.5, 0.1016], ["Ga", 0.6667, 0.8333, 0.1016], ["Ga", 0.5, 0.0, 0.1016], ["Ga", 0.6667, 0.3333, 0.1016], ["Ga", 0.8333, 0.6667, 0.1016], ["Ga", 0.8333, 0.1667, 0.1016], ["N", 0.1667, 0.6667, 0.1141], ["N", 0.3333, 1.0, 0.1141], ["N", 0.1667, 0.1667, 0.1141], ["N", 0.3333, 0.5, 0.1141], ["N", 0.5, 0.8333, 0.1141], ["N", 0.5, 0.3333, 0.1141], ["N", 0.6667, 0.6667, 0.1141], ["N", 0.8333, 1.0, 0.1141], ["N", 0.6667, 0.1667, 0.1141], ["N", 0.8333, 0.5, 0.1141], ["N", 0.0, 0.8333, 0.1141], ["N", 1.0, 0.3333, 0.1141], ["Ga", 0.1667, 0.6667, 0.1524], ["Ga", 0.3333, 1.0, 0.1524], ["Ga", 0.1667, 0.1667, 0.1524], ["Ga", 0.3333, 0.5, 0.1524], ["Ga", 0.5, 0.8333, 0.1524], ["Ga", 0.5, 0.3333, 0.1524], ["Ga", 0.6667, 0.6667, 0.1524], ["Ga", 0.8333, 1.0, 0.1524], ["Ga", 0.6667, 0.1667, 0.1524], ["Ga", 0.8333, 0.5, 0.1524], ["Ga", 0.0, 0.8333, 0.1524], ["Ga", 1.0, 0.3333, 0.1524], ["N", 0.0, 0.5, 0.1649], ["N", 0.1667, 0.8333, 0.1649], ["N", 0.0, 0.0, 0.1649], ["N", 0.1667, 0.3333, 0.1649], ["N", 0.3333, 0.6667, 0.1649], ["N", 0.3333, 0.1667, 0.1649], ["N", 0.5, 0.5, 0.1649], ["N", 0.6667, 0.8333, 0.1649], ["N", 0.5, 0.0, 0.1649], ["N", 0.6667, 0.3333, 0.1649], ["N", 0.8333, 0.6667, 0.1649], ["N", 0.8333, 0.1667, 0.1649], ["Ga", 0.0, 0.5, 0.2031], ["Ga", 0.1667, 0.8333, 0.2031], ["Ga", 0.0, 0.0, 0.2031], ["Ga", 0.1667, 0.3333, 0.2031], ["Ga", 0.3333, 0.6667, 0.2031], ["Ga", 0.3333, 0.1667, 0.2031], ["Ga", 0.5, 0.5, 0.2031], ["Ga", 0.6667, 0.8333, 0.2031], ["Ga", 0.5, 0.0, 0.2031], ["Ga", 0.6667, 0.3333, 0.2031], ["Ga", 0.8333, 0.6667, 0.2031], ["Ga", 0.8333, 0.1667, 0.2031], ["N", 0.1667, 0.6667, 0.2157], ["N", 0.3333, 1.0, 0.2157], ["N", 0.1667, 0.1667, 0.2157], ["N", 0.3333, 0.5, 0.2157], ["N", 0.5, 0.8333, 0.2157], ["N", 0.5, 0.3333, 0.2157], ["N", 0.6667, 0.6667, 0.2157], ["N", 0.8333, 1.0, 0.2157], ["N", 0.6667, 0.1667, 0.2157], ["N", 0.8333, 0.5, 0.2157], ["N", 0.0, 0.8333, 0.2157], ["N", 1.0, 0.3333, 0.2157], ["H", 0.3333, 1.0, 0.2356], ["H", 0.1667, 0.1667, 0.2356], ["H", 0.3333, 0.5, 0.2356], ["H", 0.5, 0.8333, 0.2356], ["H", 0.6667, 0.6667, 0.2356], ["H", 0.6667, 0.1667, 0.2356], ["H", 0.8333, 0.5, 0.2356], ["H", 0.0, 0.8333, 0.2356], ["H", 1.0, 0.3333, 0.2356], ["O", 0.2535, 0.7733, 0.8509], ["O", 0.2885, 0.1495, 0.7362], ["Ca", 0.5846, 0.6594, 0.6008], ["O", 0.3864, 0.3004, 0.8516], ["Ca", 0.7558, 0.6998, 0.8326], ["Ca", 0.1839, 0.9014, 0.7292], ["Ca", 0.5106, 0.1883, 0.7283], ["O", 0.5878, 0.4978, 0.9668], ["O", 0.4835, 0.0419, 0.6486], ["O", 0.551, 0.6336, 0.643], ["Ca", 0.2555, 0.9679, 0.6381], ["Ca", 0.179, 0.5684, 0.8763], ["O", 0.3049, 0.1381, 0.5856], ["Ca", 0.0766, 0.1566, 0.7425], ["Ca", 0.5481, 0.743, 0.713], ["O", 0.1871, 0.2824, 0.7794], ["Ca", 0.9705, 0.7259, 0.7828], ["Ca", 0.9981, 0.3178, 0.9406], ["O", 0.6382, 0.1231, 0.6976], ["Ca", 0.0302, 0.9319, 0.9366], ["O", 0.4985, 0.2875, 0.6908], ["Ca", 0.8572, 0.0901, 0.6002], ["Ca", 0.4422, 0.4051, 0.6577], ["O", 0.6613, 0.8356, 0.8331], ["Ca", 0.22, 0.8896, 0.8208], ["Ca", 0.0696, 0.6689, 0.666], ["O", 0.2115, 0.405, 0.6378], ["O", 0.6468, 0.4278, 0.6382], ["O", 0.8296, 0.5365, 0.6881], ["Ca", 0.2623, 0.1564, 0.6908], ["Ca", 0.9219, 0.4966, 0.7279], ["O", 0.1705, 0.3159, 0.9622], ["Ta", 0.4546, 0.9768, 0.6846], ["O", 0.6704, 0.6755, 0.7386], ["O", 0.9506, 0.5139, 0.7902], ["Ta", 0.6907, 0.019, 0.9407], ["O", 0.8747, 0.9534, 0.7522], ["Ca", 0.0957, 0.4424, 0.773], ["Ca", 0.7121, 0.7151, 0.9439], ["O", 0.7914, 0.955, 0.9192], ["Ta", 0.0467, 0.3201, 0.6573], ["O", 0.9992, 0.5375, 0.5835], ["Ca", 0.4412, 0.51, 0.8804], ["O", 0.6579, 0.8946, 0.5855], ["Ca", 0.295, 0.3706, 0.8181], ["O", 0.9879, 0.811, 0.6443], ["O", 0.5057, 0.8998, 0.922], ["O", 0.4676, 0.8201, 0.6817], ["O", 0.2823, 0.1783, 0.6451], ["O", 0.9869, 0.9994, 0.5868], ["O", 0.6986, 0.3724, 0.8316], ["O", 0.8462, 0.1345, 0.9655], ["O", 0.4833, 0.127, 0.8629], ["O", 0.6885, 0.3848, 0.7436], ["O", 0.2426, 0.7192, 0.6357], ["Ca", 0.8155, 0.4573, 0.6079], ["Ca", 0.4943, 0.2832, 0.6064], ["Ca", 0.7157, 0.4237, 0.7864], ["O", 0.988, 0.7597, 0.8311], ["Ca", 0.696, 0.3086, 0.6676], ["O", 0.3693, 0.1789, 0.961], ["Ca", 0.5139, 0.5295, 0.7719], ["O", 0.734, 0.1935, 0.9253], ["Ca", 0.363, 0.7989, 0.7596], ["O", 0.1119, 0.4933, 0.6787], ["O", 0.4259, 0.6555, 0.7888], ["O", 0.4778, 0.3484, 0.8002], ["O", 0.4413, 0.7224, 0.8823], ["O", 0.181, 0.605, 0.7407], ["Ca", 0.0053, 0.813, 0.5997], ["O", 0.5944, 0.8995, 0.7496], ["O", 0.0325, 0.9687, 0.7104], ["Ca", 0.0496, 0.6521, 0.9385], ["O", 0.5494, 0.0559, 0.9647], ["O", 0.239, 0.489, 0.9134], ["O", 0.9593, 0.5447, 0.8777], ["O", 0.4029, 0.9549, 0.7229], ["Ca", 0.1743, 0.2033, 0.6089], ["Ca", 0.9369, 0.5298, 0.8346], ["Ca", 0.1918, 0.4481, 0.7138], ["O", 0.9035, 0.7151, 0.9188], ["Ca", 0.3832, 0.3937, 0.9434], ["O", 0.8901, 0.8389, 0.9736], ["O", 0.509, 0.6231, 0.9235], ["O", 0.1469, 0.8417, 0.9639], ["Ca", 0.7499, 0.5127, 0.894], ["O", 0.2342, 0.735, 0.9105], ["Ta", 0.8591, 0.821, 0.7269], ["Ca", 0.3415, 0.9612, 0.9423], ["O", 0.7711, 0.8098, 0.6932], ["O", 0.6421, 0.8543, 0.9648], ["Ta", 0.3748, 0.6818, 0.9238], ["Ca", 0.4027, 0.9076, 0.8819], ["Ta", 0.5047, 0.2453, 0.8337], ["O", 0.91, 0.3589, 0.6418], ["Ca", 0.6297, 0.4916, 0.7116], ["O", 0.7303, 0.6423, 0.7905], ["Ca", 0.759, 0.0953, 0.7316], ["Ca", 0.6765, 0.8332, 0.8803], ["Ca", 0.3615, 0.1832, 0.8894], ["O", 0.2555, 0.9316, 0.6817], ["O", 0.3663, 0.6622, 0.5844], ["O", 0.3271, 0.6771, 0.9602], ["Ca", 0.302, 0.1449, 0.7789], ["O", 0.2201, 0.8494, 0.5862], ["O", 0.6651, 0.2836, 0.5834], ["O", 0.28, 0.4991, 0.8471], ["O", 0.0794, 0.2304, 0.6875], ["Ca", 0.3555, 0.6257, 0.6591], ["O", 0.4184, 0.092, 0.8109], ["O", 0.6717, 0.6308, 0.8725], ["Ca", 0.961, 0.9828, 0.6687], ["O", 0.9497, 0.7224, 0.7375], ["O", 0.4661, 0.4465, 0.5852], ["O", 0.5222, 0.3571, 0.9121], ["Ca", 0.0632, 0.7781, 0.8807], ["O", 0.7954, 0.6475, 0.5874], ["O", 0.2097, 0.9797, 0.9061], ["O", 0.4134, 0.5184, 0.6979], ["O", 0.9643, 0.1369, 0.639], ["O", 0.9713, 0.2963, 0.7391], ["O", 0.0841, 0.3044, 0.5834], ["Ca", 0.1626, 0.5249, 0.6047], ["Ca", 0.4224, 0.7168, 0.8327], ["Ca", 0.4074, 0.8515, 0.6056], ["O", 0.9583, 0.4665, 0.9632], ["Ca", 0.6766, 0.8347, 0.7834], ["O", 0.2002, 0.8924, 0.7762], ["Ca", 0.7576, 0.6506, 0.6565], ["Ca", 0.603, 0.2832, 0.9466]]}, "definitions": "The barrier for holes is the channel's valence edge less the insulator's, and that for electrons is the insulator's conduction edge less the channel's. By our own rule, the glass's valence edge passes over one filled level for every 20 anions, which in oxides usually puts it 0.2 to 0.7 eV under the highest, and with nitrogen can put it further. Its conduction edge passes over up to as many empty levels that are spread over fewer than ten atoms.", "run_times": ["r²SCAN and HSE06 on the channel's crystal (4 atoms): 11 s on 16 vCPUs (Intel Xeon).", "melt, quench and vibrations of the glass with PET-MAD, 6 runs (121 atoms): 1,080 to 2,805 s each on 4 vCPUs (AMD EPYC, Intel Xeon).", "r²SCAN relaxation of the glass in the DFT code, 6 runs (121 atoms): 363 to 1,570 s each on 16 vCPUs (Intel Xeon).", "levels of the glass in the DFT code, once with HSE06 and twice with dielectric-dependent PBE0, 6 runs (121 atoms): 495 to 1,186 s each on 16 vCPUs (Intel Xeon).", "melt and quench of the insulator on the channel with PET-MAD, 10 runs (298 atoms): 1,281 to 9,546 s each on 16 vCPUs (AMD EPYC).", "r²SCAN relaxation of the stack in the DFT code, 10 runs (388 atoms): 786 to 1,795 s each on 16 vCPUs (Intel Xeon)."]}